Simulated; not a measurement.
{"formula": "Hf3O3N2", "space_group": "Cmc2_1", "property": "band gap under pressure", "method": {"name": "r²SCAN, from cells of slightly less and more volume with the shape and atoms relaxed, at 0 K", "program": "dft", "known_error": "In our tests of r²SCAN on nine mostly stiff crystals without moments, the gap's dE/d ln V was on average 1.0 eV from the measured one and its dE/dP 7 meV per GPa, though a soft crystal's error per GPa can be many times that."}, "notes": ["The slopes leave out spin–orbit coupling, which can change them.", "The remaining notes are on the crystal's structure and ground state.", "The gap in r²SCAN is typically 20 to 30% too narrow, by our tests."], "caution": "Some of these results are doubtful; see the notes after them.", "structure": {"cell": {"a": 3.939, "b": 10.621, "c": 10.708}, "sites": [["Hf", "4a", 0, 0.1362, 0], ["Hf", "4a", 0, 0.1363, 0.3851], ["Hf", "4a", 0, 0.1847, 0.6949], ["O", "4a", 0, 0.0438, 0.5631], ["O", "4a", 0, 0.2455, 0.2066], ["O", "4a", 0, 0.309, 0.8646], ["N", "4a", 0, 0.0475, 0.8316], ["N", "4a", 0, 0.294, 0.5213]], "relaxed_in": "r²SCAN", "starting_structure": "a calculated one from the Alexandria database"}, "values": {"gap_slope_with_pressure_meV_per_GPa": 7.3, "gap_slope_with_log_volume_eV": -1.4, "least_direct_gap_slope_with_log_volume_eV": -0.69, "hydrostatic_bulk_modulus_GPa": 193}, "ground_state": {"method": "r²SCAN", "program": "dft", "energy_above_hull_meV_per_atom": 89, "band_gap_eV": 3.73, "band_gap_with_spin_orbit_eV": 3.71, "magnetic_order": "none"}, "notes_on_the_results": {"notes": ["With 2% less and more volume (steps of 0.02 in ln V), and the shape and atoms relaxed, the pressure changes by +4.03 and −3.68 GPa, which is a bulk modulus of 193 GPa. Each 1% of volume changes a by 0.29%, b by 0.30% and c by 0.41%.", "The r²SCAN gap changes by +25 meV when squeezed and by −31 meV when stretched, so dE/d ln V is −1.40 eV and dE/dP is 7.3 meV per GPa.", "The least direct gap changes by +11 meV when squeezed and by −16 meV when stretched, so its dE/d ln V is −0.69 eV and its dE/dP is 3.6 meV per GPa.", "A slope of under 1 eV in the volume is within the method's error, so even its sign is unsure.", "The remaining notes are on the crystal's structure and ground state.", "The crystal lies 89 meV per atom above another structure of this formula, one from our own calculations in space group Cmc2_1 too but with its atoms arranged differently."]}, "run_times": {"this_property": ["r²SCAN relaxation in a fixed cell, 6 runs (16 atoms, 180 k-points): from 26 s to 97 s (both of those: 6 steps) on 16 vCPUs, summing to 4.9 min.", "r²SCAN single point with band energies, 3 runs (16 atoms, 48 k-points, bands at 33 k-points): 20 to 21 s each on 4 vCPUs (Intel Xeon), summing to 61 s.", "Together these used 82 vCPU-minutes."]}}